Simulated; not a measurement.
{"formula": "LiCdP", "space_group": "F-43m", "property": "relaxed structure and ground state", "method": {"name": "B3LYP", "program": "dft", "in_general": "The crystal is relaxed with density functional theory in a plane-wave PAW code, using B3LYP, a hybrid functional that was fitted to molecules, with a fifth of exact exchange, with spin. DFT starts from a learned potential's guess (PET-MAD or PET-OMat) where that lies near the starting structure, and from the starting structure too where the guess goes far. A few collinear magnetic orders are tried wherever a moment survives, and the relaxation keeps the starting symmetry unless such an order lowers it. All this is at 0 K, for perfectly ordered crystals, without zero-point energy, spin–orbit coupling, a Hubbard U or long-range dispersion forces. Here r²SCAN relaxes each crystal first and searches its magnetic orders. B3LYP then relaxes it again on a coarser k-mesh, and its energy is corrected to the usual mesh by the change that r²SCAN shows between the two. In HSE06, where we tested it, that leaves an error of about 2 meV per atom in an insulator, and up to 20 in a metal. Where both functionals give a crystal no moments and a gap of over 0.15 eV, and r²SCAN shows that the coarser mesh displaces its structure, that is corrected in the same way."}, "values": {"volume_Å3_per_atom": 19.63, "density_g_per_cm3": 4.24, "formation_energy_eV_per_atom": -0.607, "band_gap_eV": 1.53, "least_direct_gap_eV": 1.53, "magnetic_order": "none"}, "structure": {"cell": {"a": 6.176}, "sites": [["Li", "4a", 0, 0, 0], ["Cd", "4b", 0.5, 0.5, 0.5], ["P", "4c", 0.25, 0.25, 0.25]], "relaxed_in": "B3LYP", "starting_structure": "a calculated one from the Open Quantum Materials Database", "before_relaxation": {"space_group": "F-43m", "cell": {"a": 6.094}, "sites": [["Li", "4a", 0, 0, 0], ["Cd", "4b", 0.5, 0.5, 0.5], ["P", "4c", 0.25, 0.25, 0.25]]}}, "notes_on_the_results": {"notes": ["Relaxed LiCdP: space group F-43m, 3 atoms in the primitive cell, 19.63 Å³ per atom, 4.24 g/cm³", "Neighbours: Li has 4 P at 2.67 Å and 6 Cd at 3.09 Å [LiP₄ tetrahedron]. Cd has 4 P at 2.67 Å and 6 Li at 3.09 Å [CdP₄ tetrahedron]. P has 4 Li at 2.67 Å and 4 Cd at 2.67 Å [PLi₄Cd₄ cube].", "Formation energy: −0.607 eV per atom, from bcc Li (space group Im-3m), hcp Cd (space group P6_3/mmc) and black P (space group Cmce; measured enthalpies usually start from red P or else from white P, which lies higher).", "Magnetism: no moments.", "r²SCAN had relaxed the crystal to 18.84 Å³ per atom.", "Band gap (B3LYP): 1.53 eV, direct, at Γ. On this structure r²SCAN's gap is 0.95 eV, and direct."]}, "run_times": {"this_calculation": ["The learned potential PET-MAD, first guess at the structure, which DFT may not use (3 atoms): 7 s on 4 vCPUs (AMD EPYC).", "r²SCAN single point, 4 runs (3 atoms): from 3 s (5×5×5 k-mesh) to 6 s (9×9×9 k-mesh) on 4 vCPUs, summing to 17 s.", "r²SCAN relaxation (3 atoms, 6×6×6 k-mesh, 4 steps): 4 s on 4 vCPUs (Intel Xeon).", "B3LYP relaxation (3 atoms, 5×5×5 k-mesh, 4 steps): 10 s on 16 vCPUs (Intel Xeon).", "r²SCAN single point with band energies, 2 runs (3 atoms, 7×7×7 k-mesh): 3 s (bands at 2 k-points) and 5 s (bands at 72 k-points) on 4 vCPUs (AMD EPYC).", "B3LYP single point (3 atoms, 6×6×6 k-mesh): 8 s on 16 vCPUs (AMD EPYC).", "Together these used 7.2 vCPU-minutes."]}}